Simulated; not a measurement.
{"formula": "CaAl2", "space_group": "Imma", "property": "orbital make-up of the electronic states", "method": {"name": "r²SCAN, with Löwdin's projections of the states", "program": "our DFT code", "known_error": "In our tests on 61 crystals, our DFT code and VASP agreed within 0.05 eV on a centre and 1 point on a share nine times in ten, but another choice of orbitals often changes a share by 10 to 60% of itself, and typically moves a centre by 0.1 eV, or by 0.3 for an early metal's d and 0.7 for a metal's p."}, "notes": ["Our DFT code projects the states on free atoms' orbitals, made orthogonal by Löwdin's method, and our own script averages over energy, so counts and shares are approximate.", "A shell's centre is the mean energy of the middle 80% of its filled states, over all its element's atoms, and its marks are the means around their 10% and 90% points. Its count includes its share of the bonds, so a formally empty shell has one too.", "Energies are from the Fermi level, and states are counted down to −17 eV. A shell may have gaps between its marks, so its centre is a mean and needn't be a level. Weight in a distant band can pull a mark far out, and the centre too.", "Densities of states are of both spins, and are converged to about 5%, except beside narrow peaks and in dips. Those at the Fermi level are averaged over about 0.1 eV, so beside a steep edge they take in its tail.", "The rest of the states lies in shells that aren't named, such as most elements' outer s, or in no orbital, as between the atoms. Most metals' empty p shells aren't projected on, so their neighbours' counts and shares take in part of that weight.", "The empty d shell of Ca is projected on for the shares, and not for the counts.", "The d shell of Ca is wide enough to take in part of the neighbours' states, so its weight at the Fermi level can be too high."], "values": {"filled_shells": {"Al 3p": {"electrons_per_atom": 2.6, "centre_eV": -2.72, "lower_mark_eV": -6.2, "upper_mark_eV": -0.8}}, "states_at_the_fermi_level_per_eV_per_atom": 0.31, "mean_states_per_eV_per_atom_in_ranges_from_the_fermi_level": {"−1.5 to 0 eV": 0.37, "−0.3 to 0 eV": 0.24, "0 to 0.3 eV": 0.44, "0 to 1.5 eV": 0.51}, "shares_at_the_fermi_level_percent": {"Al 3p": 46, "Ca 3d": 33, "the rest": 21}, "states_at_the_fermi_level_per_eV_per_atom_of_its_element": {"Ca 3d": 0.31, "Al 3p": 0.21}}, "structure": {"cell": {"a": 4.626, "b": 7.455, "c": 7.868}, "sites": [["Ca", "4e", 0, 0.25, 0.0444], ["Al", "8h", 0, 0.0598, 0.6618]], "relaxed_in": "r²SCAN", "starting_structure": "a calculated one from the Alexandria database"}, "ground_state": {"method": "r²SCAN", "program": "our DFT code", "energy_above_hull_meV_per_atom": 32, "magnetic_order": "none"}, "notes_on_the_results": {"notes": ["Within 1.5 eV of the Fermi level the density of states, per eV and atom and averaged over about 0.1 eV, is highest (0.58) at +0.70 eV. Within 1.5 eV of the Fermi level it is lowest (0.22) at −0.25 eV.", "The remaining notes are on the crystal's structure and ground state.", "The crystal lies 32 meV per atom above another structure of this formula, a measured one (COD 1010450) in space group Fd-3m."]}, "run_times": {"this_property": ["Our DFT code, r²SCAN single point with density of states, 2 runs (6 atoms, 9×9×9 k-mesh, 17×17×17 k-mesh for the density of states): 13 to 21 s each on 16 vCPUs.", "Of these, the runs added for the analysis of the shells (methods run: r²SCAN) used 5.6 vCPU-minutes.", "Of these, the runs added for the analysis of the Fermi level (methods run: r²SCAN) used 3.5 vCPU-minutes.", "A calculation may also rest on runs that weren't added for it."]}}